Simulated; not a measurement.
{"formula": "Ca5Ga2Sb6", "space_group": "Pbam", "property": "point defect", "of": {"defect": "C on Sb's site", "site": ["Sb", "4g", 0.1624, 0.8219, 0]}, "method": {"name": "r²SCAN+rVV10 supercell at one k-point, searched from several starting structures in PBEsol, corrected for its size, and set against HSE06's band edges", "program": "VASP 6.6.1, with our DFT code for the band edges and the permittivity, and pydefect 0.10.1 for the correction", "known_error": "Twenty-four acceptors' levels were 0.26 eV from measured ones on average, and mostly too deep; formation energies were 0.5 eV off for Schottky and Frenkel pairs, nearly all in halides, and a like calculation of neutral oxygen vacancies was 0.8 eV off."}, "notes": ["Only the nearest neighbours are listed, so longer bonds may be left out.", "The remaining notes are on the crystal's structure and ground state.", "The ground state's band edges weren't searched for again with spin–orbit coupling, so its gap with that may be too wide. The ground state's two gaps alone don't show whether spin–orbit coupling has inverted the bands."], "caution": "Some of these results are doubtful; see the notes after them.", "structure": {"cell": {"a": 12.056, "b": 13.959, "c": 4.439}, "sites": [["Ca", "2a", 0, 0, 0], ["Ca", "4g", 0.0914, 0.2475, 0], ["Ca", "4g", 0.1726, 0.516, 0], ["Ga", "4h", 0.1704, 0.7113, 0.5], ["Sb", "4g", 0.1624, 0.8219, 0], ["Sb", "4h", 0.0242, 0.4002, 0.5], ["Sb", "4h", 0.1553, 0.0922, 0.5]], "relaxed_in": "r²SCAN+rVV10", "starting_structure": "a calculated one from the Materials Project"}, "values": {"host_band_gap_eV": 0.37, "stable_charges": [0, -1], "transition_levels": [{"charges": "0/-1", "above_valence_band_eV": 0.02, "below_conduction_band_eV": 0.35, "kind": "shallow acceptor"}], "formation_energy_with_fermi_level_at_valence_band_top_eV": {"0": 3.4, "-1": 3.41}, "formation_energy_with_fermi_level_in_mid_gap_eV": 3.23, "growth_for_these_energies": {"favours_the_defect": "most", "chemical_potentials_from_elements_at_0_K_eV": {"C": 0.0, "Sb": -0.36}, "in_equilibrium_with": ["elemental C", "solid Ca₁₁GaSb₉ from the Materials Project", "solid CaGaSb from Alexandria"]}}, "ground_state": {"method": "r²SCAN+rVV10", "program": "our DFT code", "energy_above_hull_meV_per_atom": 0, "magnetic_order": "none"}, "notes_on_the_results": {"notes": ["Charges from +1 to −1 were calculated, in a supercell of 78 atoms whose images lie 12.1 Å apart. There, at one mean-value k-point, away from Γ, VASP relaxed ten defect structures with PBEsol, and then, with r²SCAN+rVV10, the best at each charge that the defect held. A relaxation stops, often at its first step in the second functional, once it is predicted to gain under 4 meV more in the first or 8 meV in the second, and that gain is counted. One that runs out of steps may have up to 50 meV left. The size correction (after Kumagai and Oba) uses a static permittivity of 17 to 21 by axis, from our DFT code's perturbation theory with r²SCAN. That functional gives this crystal a direct gap of only 0.14 eV, so the permittivity is a rough one, from a coarse k-mesh that avoids the points of high symmetry. Of three sites it is on the one that is lowest at a charge of −1, by 0.13 and 0.47 eV in PBEsol. Its other charges were started only there, and on another site its levels may differ.", "Aligned by the mean electrostatic potential, HSE06's valence-band top lies 0.13 eV below r²SCAN+rVV10's, and its conduction-band bottom 0.14 eV above r²SCAN+rVV10's, whose gap is 0.09 eV with the supercell's settings. These values leave out spin–orbit coupling, which narrows the ground state's gap by 0.04 eV. Unless it is said below, a deep level stays put while those edges move, so its depth changes by that edge's shift.", "The level (0/−1) is shallow: no deeper state of its hole was found by a search that began in PBEsol, and a hydrogen-like model with a calculated band mass of 0.39 free-electron masses binds it by roughly 0.016 eV.", "At a charge of −1, it has 2 Ga at 2.02 Å and 3 Ca at 2.55 to 2.86 Å, where Sb had 2 Ga at 2.71 Å and 3 Ca at 3.14 to 3.21 Å, and lies 0.5 Å off the site, and one Ca atom has moved 0.9 Å towards the defect's site.", "The remaining notes are on the crystal's structure and ground state.", "In r²SCAN+rVV10, a gap as narrow as this crystal's is often half the real one, or less."]}, "run_times": {"this_property": ["Our DFT code, r²SCAN single point (26 atoms, 12 k-points): 32 s on 4 vCPUs (AMD EPYC).", "Our DFT code, r²SCAN single point (26 atoms, 81 k-points): 24 s on 16 vCPUs (AMD EPYC).", "Our DFT code, r²SCAN single point with band energies, 4 runs (26 atoms, 40 k-points): from 21 s (bands at 7 k-points) to 43 s (bands at 71 k-points) on 16 vCPUs (AMD EPYC), summing to 1.8 min.", "Our DFT code, HSE06 single point with band energies, 3 runs (26 atoms, 12 k-points): from 6.2 min (bands at 3 k-points) to 8.9 min (bands at 6 k-points) on 32 vCPUs (AMD EPYC), summing to 22 min.", "Our DFT code, r²SCAN single point with band energies (26 atoms, 32 k-points, bands at 4 k-points): 18 s on 16 vCPUs (AMD EPYC).", "Our DFT code, r²SCAN DFPT permittivity and Born charges with their ground state (26 atoms, 12 k-points): 11 min on 16 vCPUs (AMD EPYC).", "Our DFT code, r²SCAN DFPT Γ-point phonons with their ground state (26 atoms, 12 k-points): 43 min on 16 vCPUs (AMD EPYC).", "pydefect, finite-size charge corrections, 9 runs: 2 to 3 s each on 4 vCPUs (AMD EPYC), summing to 23 s.", "Its runs, timed or not, include those on the perfect crystal, and any on an element, but not those behind its hull of competing phases."]}}